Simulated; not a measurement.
{"fragment": "CHCHCCH", "formula": "C4H3", "face": "tetragonal MoSi₂(110)", "about": "Part of a network of reactions for the thermal atomic layer deposition of MoSi2 on itself. The slab was cut from the crystal at rev-vdW-DF2's lattice (a = 3.215, c = 7.867 Å), and is 6.8 Å thick, with its lowest 50% of atoms held and Mo and Si outermost. In rev-vdW-DF2 its surface energy is 8% above that of the lowest face that was tried, (112), at chemical potentials midway between those of the film's equilibria with its two neighbouring solids. In rev-vdW-DF2's tests of this slab with Cl, CO and an adatom, a finer k-mesh than the energies' moved an energy of adsorption by up to 0.005 eV (0.2%), a wider cell (where the site was the same) by 0.007 eV (0.3%), and more held layers by 0.04 eV (2.1%), where the percentages are of those energies' mean size. The film is taken to be this form of the crystal, though it may grow in another, or be amorphous.", "method": "Plane-wave PAW DFT. rev-vdW-DF2 made the structures and vibrations, from starts that learned potentials proposed, and r²SCAN+rVV10, optB88-vdW and RPBE are single points on those structures. optB88-vdW is close kin to rev-vdW-DF2, so their agreement shows little, and RPBE has no dispersion, so it binds large fragments too weakly. A star marks what is adsorbed. Each fragment is alone in its cell on a clean face, where a film that grows is crowded and rough. Energies are electronic, with no zero-point energy unless they say so. The slab is Mo28Si56, with its lowest 42 atoms held, in a cell of 1.25 nm² by 22.5 Å, with a dipole correction. Its k-mesh is 2×2 shifted for structures and 3×3 for energies, which are extrapolated from a Gaussian smearing of 0.2 eV. Each energy had a search for lower electronic states. rev-vdW-DF2's also tested for a magnet, and the other methods have spin only where it found one. Free molecules and solids were relaxed in rev-vdW-DF2 too, in cells and meshes of their own, and each method has one cutoff for them and the slab. Atoms count as bonded within 1.22 times the sum of their covalent radii plus 0.1 Å, and hollows of different stacking aren't told apart. Wavenumbers are with the slab held still, so by the reduced mass the stretch of a bond to one of its atoms is too low, by up to about half where that atom is much the lighter.", "search": "The learned potential PET-MAD relaxed 112 starts, which were made by docking it at random sites. It then tried 64 changes to the lowest. Another learned potential relaxed 144 more starts. DFT relaxed 4 of the proposed structures.", "known_errors": ["Against 9 binding energies of H, O and small molecules on Ru, Rh and Ir, derived from measurements, the mean absolute error was 0.33 eV (29% of the mean size) in rev-vdW-DF2, 0.49 (43%) in r²SCAN+rVV10, 0.33 (29%) in optB88-vdW and 0.29 (25%) in RPBE. In rev-vdW-DF2, all of them were too strong. RPBE's error is mostly that of NH₃ and two alkanes, which it binds too weakly or not at all. In rev-vdW-DF2, 7 differences between them of over 0.2 eV (0.61 on average) were 25% off, and 100% had the right sign. So rev-vdW-DF2 missed our pass mark (0.2 eV and 25%, with differences under 50% off and 85% right in sign). Trends between faces are barely tested. No measured case had a halogen, a precursor or a large ligand, or was on Mo or a compound.", "A random 75 early fragments were searched again, about three times as hard and from another seed. In rev-vdW-DF2 that found a state over 0.1 eV lower (3% of a mean formation energy) in 6 of them, by at most 0.8 eV. The larger ones among them had had about 50 to 65 starts on PET-MAD, where later ones have 112."], "formation_energy_eV": {"reaction": "4 CH4(g) → CHCHCCH* + 6.5 H2(g)", "rev-vdW-DF2": 3.87, "r²SCAN+rVV10": 4.4, "optB88-vdW": 3.92, "RPBE": 5.34, "range": "1.47 eV, 34% of their mean size (0.53 eV without RPBE)", "signs": "agree"}, "in_rev-vdW-DF2": {"bonded": "C to 1 Mo and 1 Si (×2); C to 1 Mo and 2 Si; C to 1 Mo", "bonds_to_the_slab_Å": {"C1–Si(s)": [1.9], "C1–Mo(s)": [2.22], "C3–Si(s)": [1.89, 2.38], "C3–Mo(s)": [2.36], "C4–Mo(s)": [2.35], "C6–Si(s)": [1.9], "C6–Mo(s)": [2.32]}, "own_bonds_Å": {"C1–H2": 1.1, "C1–C3": 1.47, "C3–C4": 1.41, "C4–H5": 1.1, "C4–C6": 1.42, "C6–H7": 1.1}, "bader_charge_e": -2.57, "bader_charges_e": {"C1": -0.9, "H2": 0.04, "C3": -0.82, "C4": -0.11, "H5": 0.05, "C6": -0.85, "H7": 0.03}, "work_function_eV": {"clean": 4.45, "with_it": 4.27}, "d_band_centre_of_the_bonded_atoms_when_clean_eV": -0.11, "largest_move_of_a_slab_atom_Å": 0.32, "wavenumbers_cm-1": "241 276 362 384 441 462 500 585 632 688 783 867 974 1060 1093 1204 1267 1407 2982 3012 3032", "poses_and_their_eV_above_it_on_the_structures_mesh": [["C to 1 Mo and 1 Si (×2); C to 1 Mo and 2 Si; C to 1 Mo", 0.0], ["C to 1 Mo and 1 Si (×2); C to 1 Mo and 2 Si; C to 1 Mo", 0.03], ["C to 1 Mo and 1 Si (×3)", 0.11], ["C to 1 Mo and 1 Si (×3)", 0.14]], "structure_Å": "C1 0.00 0.00 1.44; H2 0.50 0.22 2.40; C3 -1.47 0.08 1.35; C4 -2.46 0.70 2.14; H5 -2.20 1.28 3.03; C6 -3.80 0.58 1.67; H7 -4.58 1.09 2.25; Si(s) 0.10 1.28 0.04; Mo(s) 0.85 -1.40 -0.06; Si(s) -1.82 -1.16 -0.02; Mo(s) -2.59 1.64 -0.01; Si(s) -4.39 -0.55 0.27"}, "run_times": ["a search for a fragment's poses with the learned potential PET-MAD (91 atoms): 651 s on 16 vCPUs (AMD EPYC).", "relaxations with a learned potential, and not DFT (91 atoms): 21 s on one shared H100.", "rev-vdW-DF2 relaxation of a slab, 5 runs (84 to 91 atoms): 23 to 147 s each on 16 vCPUs (AMD EPYC, Intel Xeon).", "rev-vdW-DF2 single point on a slab, with a search for lower electronic states, 3 runs (84 to 91 atoms): 35 to 804 s each on 16 vCPUs (AMD EPYC, Intel Xeon).", "r²SCAN+rVV10 single point on a slab, with a search for lower electronic states, 2 runs (84 to 91 atoms): 251 to 370 s each on 16 vCPUs (Intel Xeon).", "optB88-vdW single point on a slab, with a search for lower electronic states, 2 runs (84 to 91 atoms): 63 to 68 s each on 16 vCPUs (AMD EPYC, Intel Xeon).", "RPBE single point on a slab, with a search for lower electronic states, 2 runs (84 to 91 atoms): 78 to 101 s each on 16 vCPUs (Intel Xeon).", "rev-vdW-DF2 force constants of an adsorbate by finite differences in the DFT code, 2 runs (91 atoms): 331 to 917 s each on 16 vCPUs (AMD EPYC, Intel Xeon)."]}